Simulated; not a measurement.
{"formula": "KW6O14(PO4)2", "space_group": "Pm", "property": "relaxed structure and formation energy", "method": {"name": "r²SCAN+U (U = 3 eV on W)", "program": "dft", "known_error": "On oxides and halides with a U in our tests, it missed measured formation enthalpies by 0.03 eV per atom and volumes by 1% on average. Its competing phases and elements may have used any of our builds. Put on one zero, their energies agreed within 0.13 meV per atom in nine of ten, but about one magnetic run in fifty ended in another state."}, "notes": ["A learned potential took the relaxation's first steps, and DFT finished it. No distortion of lower symmetry was looked for, except any that an order of spins or orbitals brings, so the crystal may be unstable against one.", "The values with spin–orbit coupling rest on a further run, with no atom moved and the spins started along c. All the others leave it out.", "The hull is built from a list of measured and predicted phases of these elements, in the same method. Most of those were relaxed by a learned potential and then loosely by DFT, which in a few left the potential's cell as it was.", "The energies of the metals with a U, and of O₂, F₂ and Cl₂, each have a shift that is fitted to measured formation enthalpies.", "The states at the Fermi level are averaged over about 0.1 eV.", "A label such as W1 counts that element's sites, in the structure's order.", "The formation energy is relative to bcc K, W's fitted energy, black P (measured enthalpies usually start from red P or else from white P, which lies higher) and O₂'s fitted energy.", "Our list of phases has no other structure of this formula, so none was compared.", "The relaxed crystal is itself among the listed phases, one from the Materials Project.", "The formation energy isn't corrected for spin–orbit coupling.", "The magnetic orders were compared without spin–orbit coupling, which is strong on W, and can change which is lowest.", "r²SCAN+U can choose the wrong magnetic order, or give one to a crystal that really has none.", "A U can give moments to a compound with one d electron that really has none, as it does the metal SrVO₃, and VO₂, whose ions really pair."], "caution": "Some of these results are doubtful; see the notes after them.", "structure": {"cell": {"a": 6.689, "b": 5.377, "c": 11.937, "beta": 92.61}, "sites": [["K", "1a", -0.0062, 0, 0.0036], ["W", "1a", 0.1362, 0, 0.3099], ["W", "1a", 0.4878, 0, 0.8108], ["W", "1a", 0.8073, 0, 0.5579], ["W", "1b", 0.1438, 0.5, 0.6867], ["W", "1b", 0.4691, 0.5, 0.4382], ["W", "1b", 0.7862, 0.5, 0.1847], ["P", "1a", 0.4734, 0, 0.0939], ["P", "1b", 0.8045, 0.5, 0.9001], ["O", "1a", 0.2873, 0, 0.1639], ["O", "1a", 0.3913, 0, 0.9702], ["O", "1a", 0.6414, 0, 0.691], ["O", "1a", 0.9663, 0, 0.4278], ["O", "1b", 0.3073, 0.5, 0.5691], ["O", "1b", 0.6384, 0.5, 0.305], ["O", "1b", 0.8863, 0.5, 0.0241], ["O", "1b", 0.9921, 0.5, 0.8317], ["O", "2c", 0.2943, 0.2485, 0.3664], ["O", "2c", 0.3187, 0.2466, 0.767], ["O", "2c", 0.5978, 0.2338, 0.1149], ["O", "2c", 0.6396, 0.2477, 0.499], ["O", "2c", 0.6858, 0.2619, 0.8797], ["O", "2c", 0.958, 0.2512, 0.2257], ["O", "2c", 0.9793, 0.2494, 0.6297]], "relaxed_in": "r²SCAN+U (U = 3 eV on W)", "before_relaxation": {"source": "a calculated one from the Materials Project", "space_group": "Pm", "cell": {"a": 6.811, "b": 5.452, "c": 12.139, "beta": 92.75}, "sites": [["K", "1a", 0, 0, 0], ["W", "1a", 0.131, 0, 0.3073], ["W", "1a", 0.4924, 0, 0.812], ["W", "1a", 0.8107, 0, 0.5587], ["W", "1b", 0.1473, 0.5, 0.689], ["W", "1b", 0.4681, 0.5, 0.4378], ["W", "1b", 0.7817, 0.5, 0.1829], ["P", "1a", 0.4725, 0, 0.0946], ["P", "1b", 0.8047, 0.5, 0.8995], ["O", "1a", 0.2873, 0, 0.1623], ["O", "1a", 0.3941, 0, 0.9711], ["O", "1a", 0.6407, 0, 0.6909], ["O", "1a", 0.9692, 0, 0.426], ["O", "1b", 0.3096, 0.5, 0.5688], ["O", "1b", 0.637, 0.5, 0.305], ["O", "1b", 0.8842, 0.5, 0.0233], ["O", "1b", 0.9908, 0.5, 0.8327], ["O", "2c", 0.2971, 0.2504, 0.3656], ["O", "2c", 0.3185, 0.2484, 0.7682], ["O", "2c", 0.5954, 0.2327, 0.1158], ["O", "2c", 0.6386, 0.2506, 0.4973], ["O", "2c", 0.6871, 0.2632, 0.8797], ["O", "2c", 0.9588, 0.251, 0.2257], ["O", "2c", 0.9817, 0.2501, 0.6298]]}}, "values": {"formation_energy_eV_per_atom": -2.299, "energy_above_hull_meV_per_atom": 0, "band_gap_eV": 0.0, "states_at_fermi_level_per_eV_per_atom": 0.04, "unenhanced_sommerfeld_coefficient_mJ_per_K2_per_mol_of_atoms": 0.1, "density_g_per_cm3": 6.02, "volume_Å3_per_atom": 13.83, "magnetic_order": "antiferromagnetic", "kind_of_order_is_decided_in_this_method": true, "net_moment_μB_per_formula_unit": 0.0, "band_gap_with_spin_orbit_eV": 0.0, "states_at_fermi_level_with_spin_orbit_per_eV_per_atom": 0.06, "dimensions_of_bonding": 3, "is_polar": true, "nearest_neighbours_Å": {"P–O": 1.52, "W–O": 1.78, "K–O": 2.68}, "neighbours": {"K": "12 O at 2.68 to 3.38 Å [2 more O at 3.88 Å]", "W1, W3, W4 and W5": "6 O at 1.81 to 2.05 Å [WO₆ octahedron, uneven bonds, angles 83 to 95°]", "W2 and W6": "6 O (3 at 1.78 to 1.82 and 3 at 2.04 to 2.08 Å) [WO₆ octahedron, uneven bonds, angles 81 to 99°]", "P1 and P2": "4 O at 1.52 to 1.56 Å", "O1, O2 and O13": "1 P at 1.52 to 1.55 Å, 1 W at 2.04 to 2.08 Å (P–O–W 141 to 162°) and 1 K at 2.68 to 2.85 Å", "O3, O4, O5, O6, O9, O10, O12 and O15": "2 W at 1.78 to 2.01 Å (168 to 180° apart)", "O7": "1 P at 1.56 Å, 1 W at 2.06 Å (P–O–W 140°) and 2 K at 2.80 Å", "O8": "1 P at 1.53 Å, 1 W at 2.05 Å (P–O–W 155°) and 2 K at 3.38 Å", "O11": "1 P at 1.52 Å and 1 W at 2.06 Å (P–O–W 164°)", "O14": "2 W at 1.82 and 2.04 Å (166° apart) and 1 K at 3.00 Å"}, "shortest_distances_of_other_pairs_Å": {"K–P": 3.2, "K–W": 3.74, "W–W": 3.75}, "lowest_mixture_of_other_formulas": [{"formula": "KW7O17(PO4)2", "space_group": "Cm", "share_of_atoms": 0.531, "formation_energy_eV_per_atom": -2.287, "structure_is_from": "the Materials Project"}, {"formula": "KW8O16(PO4)4", "space_group": "Cm", "share_of_atoms": 0.384, "formation_energy_eV_per_atom": -2.312, "structure_is_from": "the Materials Project"}, {"formula": "K9W20O60", "space_group": "I4/m", "share_of_atoms": 0.084, "formation_energy_eV_per_atom": -2.27, "structure_is_from": "the Materials Project"}], "energy_above_that_mixture_meV_per_atom": -3}, "notes_on_the_results": {"notes": ["Through their 6 O, W1 and W4 each share corners with 5 W (W–O–W 166 to 177°) and 1 P. Through their 6 O, W2 and W6 each share corners with 3 W (W–O–W 166 to 179°) and 3 P. Through their 6 O, W3 and W5 each share corners with 6 W (W–O–W 175 to 180°). Through its 4 O, each P shares corners with 4 W. That count leaves out K.", "Occupations of the d shells' natural orbitals, out of 1 for each spin, with U = 3 eV on W: W1, majority 0.46, 0.42, 0.41, 0.37, 0.36 and minority 0.36, 0.35, 0.31 × 2, 0.30; W2, majority 0.42, 0.39, 0.38, 0.37 × 2 and minority 0.36 × 2, 0.33, 0.32, 0.31; W3, majority 0.42 × 2, 0.41, 0.37, 0.35 and minority 0.37, 0.36, 0.35, 0.32, 0.31; W4, majority 0.47, 0.43 × 2, 0.36 × 2 and minority 0.36, 0.35, 0.32, 0.29, 0.28. Other sites are left out.", "The electrons with a U may settle in several states, and this is the lowest that a search found in this cell.", "Its Fermi level lies about 1.1 eV above a gap of about 1.5 eV, with 6 electrons between them for every 62 atoms.", "The crystal comes out as a metal with its U, which suits insulators: a U favours moments, and an order of charges or orbitals that would open a gap can be missed."]}, "run_times": {"relaxation_and_ground_state": ["The learned potential PET-MAD, first guess at the structure, which DFT may not use (31 atoms): 15 s on 4 vCPUs (Intel Xeon).", "r²SCAN+U single point, 28 runs: from 13 s (31 atoms, 48 k-points, spin-polarised, light settings) to 4.1 min (62 atoms, 108 k-points, spin-polarised) on 16 vCPUs, summing to 23 min.", "r²SCAN+U search for the lowest filling of the orbitals, 2 runs (31 atoms, 8 k-points, spin-polarised, light settings): 96 s to 6.0 min each on 4 vCPUs (Intel Xeon).", "r²SCAN+U search for the lowest filling of the orbitals (62 atoms, 4 k-points, spin-polarised, light settings): 46 s on 16 vCPUs (Intel Xeon).", "r²SCAN+U single point, 4 runs (31 atoms, spin-polarised): from 43 s (24 k-points) to 7.8 min (216 k-points) on 16 vCPUs (Intel Xeon), summing to 15 min.", "r²SCAN+U relaxation, 5 runs (spin-polarised): from 35 s (31 atoms, 96 k-points, 2 steps) to 8.7 min (62 atoms, 48 k-points, 12 steps) on 16 vCPUs, summing to 15 min.", "r²SCAN+U single point with band energies (62 atoms, 108 k-points, bands at 99 k-points, spin-polarised): 8.3 min on 16 vCPUs (Intel Xeon).", "r²SCAN+U single point with density of states (62 atoms, 30 k-points, 240-point k-mesh for the density of states, spin-polarised): 5.5 min on 16 vCPUs (Intel Xeon).", "r²SCAN+U+SOC single point with density of states (62 atoms, 30 k-points, 240-point k-mesh for the density of states): 4.0 min on 16 vCPUs (AMD EPYC).", "Together these used 20 vCPU-hours."]}}